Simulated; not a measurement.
{"formula": "C20H12CuN2O4", "space_group": "C2/c", "property": "band gap", "method": {"name": "HSE06, without phonons or spin–orbit coupling", "program": "dft", "known_error": "In our tests on nine magnetic oxides of copper, HSE06's gap was always wider than the measured one, by 1.4 eV on average."}, "notes": ["The least direct gap is taken within one spin.", "HSE06's band edges were sought on its k-mesh, at points where the ground state's bands lie at or near their edges, and where its own levels pointed to a narrower gap. So a place that symmetry doesn't fix is usually taken from those bands, and is only rough.", "Excitations within a partly filled d shell can absorb light far below this gap.", "Coordinates of k are in the reciprocal axes of the conventional cell.", "The remaining notes are on the crystal's structure and ground state.", "r²SCAN binds monovalent Cu in oxides too weakly against divalent Cu and the metal, by about 0.1 eV for each Cu atom in our test against measurement. So it makes Cu₂O unstable against CuO and Cu, though the real one is stable.", "r²SCAN+rVV10 can choose the wrong magnetic order, or give one to a crystal that really has none."], "caution": "The crystal's structure or ground state is in some doubt; see the notes after the results.", "values": {"band_gap_eV": 3.44, "gap_type": "indirect", "valence_top_at": "Γ", "conduction_bottom_at": "near k = (0.5, 0, −0.44)", "least_direct_gap_eV": 3.48, "least_direct_gap_at": "near k = (0.5, 0, −0.44)", "sizes_of_the_largest_moments_within_atomic_spheres_μB": {"Cu": 0.72}}, "structure": {"cell": {"a": 15.096, "b": 9.974, "c": 10.18, "beta": 90.99}, "sites": [["N", "8f", 0.0538, 0.2002, 0.3535], ["H", "8f", 0.0526, 0.3398, 0.8429], ["H", "8f", 0.1229, 0.0975, 0.4982], ["H", "8f", 0.1106, 0.1535, 0.0814], ["H", "8f", 0.1485, 0.5267, 0.5068], ["H", "8f", 0.1875, 0.3014, 0.5991], ["H", "8f", 0.2117, 0.2814, 0.2336], ["Cu", "4e", 0, 0.0486, 0.25], ["C", "8f", 0.03, 0.3215, 0.3047], ["C", "8f", 0.0297, 0.4339, 0.8011], ["C", "8f", 0.0612, 0.4435, 0.3572], ["C", "8f", 0.108, 0.1953, 0.4573], ["C", "8f", 0.1214, 0.4355, 0.4641], ["C", "8f", 0.1337, 0.1018, 0.8245], ["C", "8f", 0.1436, 0.3117, 0.5144], ["C", "8f", 0.1713, 0.1975, 0.0467], ["C", "8f", 0.1932, 0.1803, 0.9151], ["C", "8f", 0.2278, 0.2668, 0.1312], ["O", "8f", 0.0544, 0.9171, 0.3652], ["O", "8f", 0.1621, 0.0571, 0.7197]], "relaxed_in": "r²SCAN+rVV10", "starting_structure": "a measured one from the Crystallography Open Database"}, "ground_state": {"method": "r²SCAN+rVV10", "program": "dft", "energy_above_hull_meV_per_atom": 211, "band_gap_eV": 1.81, "magnetic_order": "ferromagnetic", "kind_of_order_is_decided_in_this_method": false}, "notes_on_the_results": {"notes": ["Both edges belong to the majority spin.", "The remaining notes are on the crystal's structure and ground state.", "Its volume ends 6% smaller than in the measured structure from which it began. The calculation leaves out thermal and zero-point expansion.", "The magnetic order is undecided, since the lowest states are too close to rank with confidence."]}, "run_times": {"this_property": ["HSE06 single point with band energies (78 atoms, 16 k-points, bands at 5 k-points, spin-polarised): 1.8 min on 32 vCPUs (Intel Xeon)."]}}